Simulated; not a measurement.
{"formula": "Li2O", "space_group": "Fm-3m", "property": "Raman spectrum", "method": {"name": "harmonic modes at Γ, from force constants, Born charges and Raman tensors by perturbation theory in r²SCAN, with Placzek's formula for a powder's areas at 532 nm and 300 K, off resonance", "program": "The DFT code, with our own scripts for the modes, their symmetries and their areas", "known_error": "In our tests on 40 insulators, half of 110 measured Raman lines were met within 1.4%, and nine in ten within 7%; the line of largest area was the one that is measured strongest in 8 of 10 crystals (whose spectra we took from memory), and no efficiency was set against a measured one."}, "notes": ["The remaining notes are on the crystal's structure and ground state.", "The gap in r²SCAN is typically 20 to 30% too narrow, by our tests."], "structure": {"cell": {"a": 4.573}, "sites": [["Li", "8c", 0.25, 0.25, 0.25], ["O", "4a", 0, 0, 0]], "relaxed_in": "r²SCAN", "starting_structure": "a measured one from the Crystallography Open Database"}, "values": {"lines_allowed_by_symmetry": 1, "strongest_line_cm-1": 546, "strongest_line_percent_of_area": 100, "strongest_line_efficiency_1e-9_per_cm_per_sr": 25, "total_efficiency_1e-9_per_cm_per_sr": 25, "lines": [{"frequency_cm-1": 546, "symmetry": "T2g", "area_percent_of_strongest": 100, "kinetic_energy_and_motion": "Li 100%"}], "optical_modes_by_where_symmetry_allows_them": {"Raman": "T2g", "infrared": "T1u"}, "mean_electronic_permittivity": 2.74}, "measured": ["The measured highest Raman-active phonon that isn't an LO mode is about 520 cm⁻¹, by Raman spectroscopy (Raji-Adefila et al., arXiv:2306.08735, 2023).", "A measured frequency includes anharmonicity, which a harmonic one leaves out, and a mode that the measurement doesn't see can lie higher.", "Measured: electronic permittivity 2.68 (infrared reflectivity)."], "ground_state": {"method": "r²SCAN", "program": "dft", "energy_above_hull_meV_per_atom": 0, "magnetic_order": "none"}, "notes_on_the_results": {"notes": ["This crystal's measured lines, matched by symmetry and order, are from Karapin-Springorum et al. (PMC11711556).", "A separate calculation of its harmonic spectrum, by frozen waves, found no imaginary mode at its own wavevectors."]}, "run_times": {"this_property": ["r²SCAN DFPT Γ-point phonons, permittivity and Born charges with their ground state (3 atoms, 7×7×7 k-mesh): 3 s on 4 vCPUs (AMD EPYC).", "r²SCAN DFPT Raman tensors and χ⁽²⁾ with their ground state (3 atoms, 5×5×5 k-mesh, 8×8×8 k-mesh for the field's response in a reduced basis): 35 s on 16 vCPUs (AMD EPYC).", "Together these used 9.5 vCPU-minutes."]}}